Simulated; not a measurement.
{"material": "amorphous Si₃₇Ge₁₀Te₅₃", "nominal_atomic_percent": {"Ge": 10.0, "Si": 37.0, "Te": 53.0}, "how_its_cells_were_made": "A learned potential (a NEP) cooled 6 melts of about 100 atoms (starting temperature 1200 K) at 0.7 K/ps, under 0.3 GPa, and another, PET-MAD, annealed them. VASP, in r²SCAN+rVV10 without spin, then relaxed each glass's atoms and volume at 0 K. The melts were cooled under a load, which was chosen to bring six trial glasses near their measured densities. So fast a quench leaves more disorder than a real glass has, and the composition may really crystallise or unmix.", "cell": "Number 5 of 6. One cell's values scatter about the glass's.", "atoms_in_the_cell": {"Ge": 10, "Si": 37, "Te": 53}, "structure": {"method": "A learned potential's quench, last relaxed in r²SCAN+rVV10 by our DFT code.", "cubic_cell_side_angstrom": 14.924, "positions_angstrom": {"Ge": [[6.43, 1.69, 5.46], [10.9, 9.12, 13.35], [10.73, 2.01, 11.97], [12.6, 6.72, 7.37], [10.35, 8.69, 2.63], [12.01, 0.26, 8.39], [7.3, 2.74, 8.96], [3.78, 9.31, 8.92], [6.16, 8.87, 11.97], [5.67, 7.92, 1.57]], "Si": [[4.19, 10.98, 0.39], [8.09, 4.77, 14.43], [10.31, 11.98, 5.5], [5.3, 12.03, 3.8], [14.5, 3.18, 11.17], [6.65, 13.82, 3.07], [5.91, 0.68, 8.69], [11.67, 12.94, 7.22], [14.68, 1.19, 12.39], [3.03, 2.9, 12.97], [6.76, 3.44, 13.0], [1.88, 4.22, 4.35], [3.7, 8.7, 0.23], [13.52, 12.12, 5.94], [14.68, 0.75, 4.62], [2.27, 5.06, 13.52], [2.63, 10.32, 12.17], [11.35, 5.4, 0.27], [5.23, 5.71, 5.33], [10.83, 9.39, 7.67], [12.31, 2.77, 2.73], [4.39, 6.82, 3.4], [0.69, 10.08, 13.51], [12.64, 13.77, 11.91], [5.64, 5.19, 11.82], [6.52, 11.05, 0.65], [12.55, 8.78, 6.2], [9.41, 4.78, 1.48], [8.29, 0.34, 6.39], [12.9, 11.85, 13.22], [12.99, 3.82, 4.76], [11.99, 7.67, 4.21], [3.96, 8.46, 12.83], [3.38, 2.19, 10.77], [14.79, 5.28, 4.93], [4.34, 9.21, 6.5], [3.55, 6.32, 11.99]], "Te": [[11.12, 5.43, 5.48], [12.18, 11.46, 3.85], [14.31, 7.15, 3.33], [4.34, 14.79, 10.48], [0.06, 12.3, 14.55], [4.35, 0.84, 6.69], [10.92, 11.5, 14.67], [13.85, 2.18, 6.52], [12.72, 0.51, 13.83], [10.1, 5.48, 12.97], [4.97, 3.88, 9.62], [13.35, 3.89, 0.68], [0.68, 13.52, 5.54], [13.53, 9.65, 12.03], [6.99, 10.31, 3.07], [9.79, 2.54, 2.58], [8.56, 6.65, 2.91], [7.84, 9.96, 13.69], [7.55, 13.69, 8.19], [7.34, 6.79, 10.89], [3.23, 12.24, 2.38], [6.08, 10.32, 9.78], [12.27, 3.33, 10.03], [14.74, 14.27, 10.62], [10.16, 1.8, 7.08], [10.72, 7.28, 9.1], [3.26, 4.56, 6.42], [7.26, 4.17, 5.43], [12.01, 7.86, 0.61], [6.21, 7.5, 6.83], [1.7, 1.85, 3.44], [8.85, 10.02, 6.16], [14.68, 9.99, 6.7], [5.06, 2.05, 14.22], [3.82, 12.3, 13.21], [4.82, 11.71, 6.26], [2.87, 5.17, 2.24], [5.9, 5.96, 14.71], [1.53, 1.22, 14.14], [1.99, 10.99, 9.84], [0.08, 5.78, 7.43], [1.33, 2.71, 9.37], [7.92, 1.81, 11.45], [2.81, 8.43, 4.66], [10.52, 14.43, 10.68], [14.82, 5.27, 12.49], [7.25, 13.47, 0.66], [2.85, 6.95, 9.62], [11.33, 11.34, 9.16], [1.16, 8.25, 0.25], [6.03, 1.31, 2.93], [12.88, 0.3, 2.93], [9.02, 13.93, 4.28]]}}, "density": {"method": "The volume that VASP's r²SCAN+rVV10 gave after the learned potential's quench.", "known_error": "It was about 4% under the measured density in 32 chalcogenide glasses and films.", "g_per_cm3": 4.26}, "thermal_conductivity": {"method": "Calculated by the harmonic theory of Allen and Feldman, in r²SCAN+rVV10 without spin, by our plane-wave PAW DFT code. That relaxed the cell's atoms again at its volume, to 0.003 eV/Å, and found its force constants by perturbation theory, at 300 eV and Γ. They were interpolated to 4×4×4 wavevectors, with the long-ranged forces of the Born charges. A mode's diffusivity sums its couplings to the others by the heat flux, and we gave that sum's delta function a Gaussian's standard deviation of 0.39 meV, which is four spacings of the lower half of the modes. The modes have Bose–Einstein statistics, and the structure is frozen at every temperature. Anharmonicity, the long free paths of sound waves, any electrons' heat and a film's interfaces are left out.", "known_error": "It usually reads low, and it failed its check on changes. For about 35 chalcogenide glasses and films at room temperature, it gave a median of about 0.75 of the measured value, and 0.6 to 1.15 for eight in ten. Most bulk selenides read about 0.7, as did Ge₂Sb₂Te₅, the best-measured film, while one laboratory's films and two Te-rich glasses mostly read high. It followed the changes among bulk Ge–Ga–Se glasses, but among like tellurides it did worse than assuming none. Other temperatures are unchecked, and many such glasses soften or crystallise below 600 K.", "at_300_k_w_per_m_k": 0.121, "along_x_y_and_z_at_300_k_w_per_m_k": [0.118, 0.133, 0.112], "by_temperature_w_per_m_k": {"100 K": 0.108, "150 K": 0.115, "200 K": 0.118, "250 K": 0.12, "300 K": 0.121, "400 K": 0.122, "500 K": 0.123, "600 K": 0.123}}, "dielectric_response": {"method": "Perturbation theory in r²SCAN+rVV10 by our DFT code, on one shifted k-point, with the ions' part from the harmonic modes at Γ. One soft mode can dominate that part in a cell.", "known_error": "These weren't checked against measurements, and defect levels in a quenched cell's gap can inflate them. In 99 chalcogenide cells the electronic constant was a median 6% above that of a method in VASP, and the static one 9%. In this cell, the program warned that the k-points may be too few for this response.", "electronic_dielectric_constant": 9.57, "static_dielectric_constant": 12.3, "mean_born_charges_e": {"Ge": 1.64, "Si": 1.26, "Te": -1.19}}, "run_times": ["r²SCAN+rVV10 relaxation, perturbation theory with a field and Allen–Feldman sums in our DFT code (100 atoms): 1,136 s on 16 vCPUs (AMD EPYC)."]}